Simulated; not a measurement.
{"formula": "YSc3Se4", "space_group": "Cmmm", "property": "Bader charges", "method": {"name": "r²SCAN, with Bader's analysis of the density", "program": "our DFT code", "known_error": "In our tests on over 100 crystals, our DFT code's and VASP's mean charges of an element differed by 0.01 e in the median, and by about 0.3 e at most, in perchlorates, where our DFT code's match a calculation with all the electrons."}, "notes": ["A Bader charge is not an oxidation state: in a salt it's usually smaller, and in an alloy it also counts how the atoms share the space.", "Our own script averages the atoms' charges, and gives any maximum of the density on a bond between two like atoms of a non-metal or metalloid to those atoms.", "Electrons between the atoms, as in an electride, count as an atom's unless the density has a maximum there."], "structure": {"cell": {"a": 7.842, "b": 11.08, "c": 3.918}, "sites": [["Y", "2a", 0, 0, 0], ["Sc", "2b", 0.5, 0, 0], ["Sc", "4f", 0.25, 0.25, 0.5], ["Se", "4h", 0.2606, 0, 0.5], ["Se", "4i", 0, 0.2553, 0]], "relaxed_in": "r²SCAN", "starting_structure": "a calculated one from the Alexandria database"}, "values": {"mean_charges_e": {"Y": 1.7, "Sc": 1.57, "Se": -1.6}, "mean_basin_volumes_Å3": {"Y": 15.4, "Sc": 11.8, "Se": 29.8}}, "ground_state": {"method": "r²SCAN", "program": "our DFT code", "energy_above_hull_meV_per_atom": 37, "magnetic_order": "none"}, "run_times": {"this_property": ["Our DFT code, r²SCAN single point with Bader charges (8 atoms, 540 k-points): 29 s on 4 vCPUs (AMD EPYC)."]}}